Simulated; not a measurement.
{"formula": "SrSc2O4", "space_group": "Fd-3m", "property": "effective masses", "method": {"name": "r²SCAN without spin–orbit coupling or phonons, as the bare bands' conductivity masses, averaged over each edge's carriers at 300 K", "program": "The DFT code and BoltzTraP2 26.3.1", "known_error": "In our tests against HSE06 with spin–orbit coupling, r²SCAN's mean masses were 8% off for the electrons of 12 semiconductors and 13% off for the holes of nine, which were mostly too light."}, "notes": ["The distance to the next band is the least at one k-point, among the states within 0.1 eV of the edge.", "The remaining notes are on the crystal's structure and ground state.", "The gap in r²SCAN is typically 20 to 30% too narrow, by our tests."], "caution": "The crystal's structure or ground state is in some doubt; see the notes after the results.", "structure": {"origin_choice": 2, "cell": {"a": 9.255}, "sites": [["Sr", "8a", 0.125, 0.125, 0.125], ["Sc", "16d", 0.5, 0.5, 0.5], ["O", "32e", 0.2701, 0.2701, 0.2701]], "relaxed_in": "r²SCAN", "starting_structure": "a calculated one from the Materials Project"}, "values": {"electron_mass_mₑ": 0.95, "electron_density_of_states_mass_mₑ": 1.5, "effective_density_of_conduction_states_at_300_K_per_cm3": 4.6e+19, "conduction_bottom_at": "Γ", "distance_to_the_next_conduction_band_eV": 0.0, "hole_mass_mₑ": 1.7, "hole_density_of_states_mass_mₑ": 6.1, "effective_density_of_valence_states_at_300_K_per_cm3": 3.8e+20, "valence_top_at": "X", "distance_to_the_next_valence_band_eV": 0.0}, "ground_state": {"method": "r²SCAN", "program": "dft", "energy_above_hull_meV_per_atom": 63, "magnetic_order": "none"}, "notes_on_the_results": {"notes": ["Two bands meet at the conduction bottom.", "Two bands meet at the valence top.", "The remaining notes are on the crystal's structure and ground state.", "The crystal lies 63 meV per atom above another structure of this formula, one from the Materials Project in space group Pnma."]}, "run_times": {"this_property": ["r²SCAN single point with band energies (14 atoms, 4×4×4 k-mesh, bands at 20 k-points): 9 s on 4 vCPUs (AMD EPYC).", "r²SCAN single point with band energies, 4 runs (14 atoms, 4×4×4 k-mesh): from 8 s (bands at 123 k-points) to 22 s (bands at 320 k-points) on 16 vCPUs (AMD EPYC), summing to 52 s.", "BoltzTraP2, band interpolation and Boltzmann transport (14 atoms, 6 bands, 326 irreducible k-points): 6 s on 4 vCPUs (AMD EPYC).", "Together these used 15 vCPU-minutes."]}}